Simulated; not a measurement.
{"formula": "YNi4Ge2", "space_group": "P4_2/mnm", "property": "orbital make-up of the electronic states", "method": {"name": "r²SCAN, with Löwdin's projections of the states", "program": "our DFT code", "known_error": "In our tests on 61 crystals, our DFT code and VASP agreed within 0.05 eV on a centre and 1 point on a share nine times in ten, but another choice of orbitals often changes a share by 10 to 60% of itself, and typically moves a centre by 0.1 eV, or by 0.3 for an early metal's d and 0.7 for a metal's p."}, "notes": ["Our DFT code projects the states on free atoms' orbitals, made orthogonal by Löwdin's method, and our own script averages over energy, so counts and shares are approximate.", "A shell's centre is the mean energy of the middle 80% of its filled states, over all its element's atoms, and its marks are the means around their 10% and 90% points. Its count includes its share of the bonds, so a formally empty shell has one too.", "Energies are from the Fermi level, and states are counted down to −12 eV, or −17 for Y 4d, Ge 4s and Ge 4p. A shell may have gaps between its marks, so its centre is a mean and needn't be a level. Weight in a distant band can pull a mark far out, and the centre too.", "Densities of states are of both spins, and are converged to about 5%, except beside narrow peaks and in dips. Those at the Fermi level are averaged over about 0.1 eV, so beside a steep edge they take in its tail.", "The rest of the states lies in shells that aren't named, such as most elements' outer s, or in no orbital, as between the atoms. Most metals' empty p shells aren't projected on, so their neighbours' counts and shares take in part of that weight.", "The d shell of Y is wide enough to take in part of the neighbours' states, so its weight in the filled states and at the Fermi level can be too high."], "structure": {"cell": {"a": 7.246, "c": 3.713}, "sites": [["Y", "2a", 0, 0, 0], ["Ni", "8i", 0.1549, 0.5852, 0], ["Ge", "4f", 0.2794, 0.2794, 0]], "relaxed_in": "r²SCAN", "starting_structure": "a calculated one from the Alexandria database"}, "values": {"filled_shells": {"Y 4d": {"electrons_per_atom": 2.3, "centre_eV": -3.06, "lower_mark_eV": -8.5, "upper_mark_eV": -0.5}, "Ni 3d": {"electrons_per_atom": 8.9, "centre_eV": -1.99, "lower_mark_eV": -3.6, "upper_mark_eV": -0.7}, "Ge 4s": {"electrons_per_atom": 1.4, "centre_eV": -9.59, "lower_mark_eV": -10.7, "upper_mark_eV": -5.2}, "Ge 4p": {"electrons_per_atom": 3.2, "centre_eV": -3.82, "lower_mark_eV": -5.9, "upper_mark_eV": -1.2}}, "states_at_the_fermi_level_per_eV_per_atom": 0.82, "mean_states_per_eV_per_atom_in_ranges_from_the_fermi_level": {"−1.5 to 0 eV": 1.3, "−0.3 to 0 eV": 0.78, "0 to 0.3 eV": 0.7, "0 to 1.5 eV": 0.48}, "shares_at_the_fermi_level_percent": {"Ni 3d": 63, "Ge 4p": 18, "Y 4d": 13, "Ge 4s": 1, "the rest": 5}, "states_at_the_fermi_level_per_eV_per_atom_of_its_element": {"Y 4d": 0.73, "Ni 3d": 0.9, "Ge 4s": 0.031, "Ge 4p": 0.53}}, "ground_state": {"method": "r²SCAN", "program": "our DFT code", "energy_above_hull_meV_per_atom": 28, "magnetic_order": "none"}, "notes_on_the_results": {"notes": ["Within 1.5 eV of the Fermi level the density of states, per eV and atom and averaged over about 0.1 eV, is highest (2.11) at −1.10 eV. It stays above half of that from −2.98 to −0.83 eV, which reaches beyond those 1.5 eV. Within 1.5 eV of the Fermi level it is lowest (0.26) at +1.30 eV."]}, "run_times": {"this_property": ["Our DFT code, r²SCAN single point with density of states (14 atoms, 250 k-points, 1,458-point k-mesh for the density of states): 36 s on 16 vCPUs (Intel Xeon)."]}}